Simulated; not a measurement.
{"material": "TiCo₂ on 4H-SiC(000-1)", "family": "contacts to silicon carbide", "design": {"semiconductor": "4H-SiC", "face": "(000-1)", "contact": "TiCo2"}, "name": "TiCo₂ on 4H-SiC(000-1)", "semiconductor": "4H-SiC", "semiconductor_face": "(000-1)", "contact": "TiCo2", "contact_structure": "relaxed from COD 1525441", "contact_space_group": "Fd-3m", "spin": "collinear, started from parallel moments", "terminating_element": null, "segregated_element": null, "method": "Periodic cells of alternating semiconductor and contact, each with two interfaces and its own orientation of the contact, which takes the strain. The learned potential PET-MAD chose each cell's endings and arrangement. Our DFT code then relaxed all but the semiconductor's middle in r²SCAN (PAW, 480 eV). A barrier joins r²SCAN's Fermi level to the bulk's HSE06 band edges through the electrostatic potential in that middle, with spin–orbit coupling in the valence edge. It is the named face's, and the interface energy is the mean of that face's and the opposite one's. The interface energy is against the bulk semiconductor and the strained contact, whose strain energy is r²SCAN's, at the chemical potentials given, which are in the middle of any range that is left free, and against the pure element for any added atoms. What any stress in that crystal adds to their difference is taken out. The comparison with measurements doesn't test that strain energy. The interface energy with no reservoir has each cell at the potentials that favour it least, of those that the two crystals allow. A relaxation has settled once its forces are under 0.12 eV/Å and the next step promises under 0.03 eV, or once they are under 0.35 eV/Å and two steps have gained under 0.03 eV.", "check_against_measurements": {"summary": "This method failed its comparison with measurements on such contacts. Against 8 published barriers of cleanly laid or reacted contacts on bare 6H-SiC, it was 0.39 eV off (root mean square), and 0.18 eV too high on average. Seven more, on oxygen-covered 3C-SiC, were 0.71 eV too low. Over all 15, the difference between two contacts was 0.51 eV off, which is worse than the 0.41 eV of predicting none, and had the right sign in only 12 of 23 pairs that differ by 0.2 eV or more. Most compounds, and interface energies, are unchecked. The calculated gaps are 0.11 to 0.14 eV under the measured ones in Hara's thesis (Kyoto University). So these values are this method's, and aren't known to be a real contact's.", "properties": {}}, "notes": ["with one cell, the barrier is that of the arrangement found, and another search could give a different one", "on this polar face the barrier is rough, as the potential's slope in the semiconductor's middle is followed in a straight line to the face", "every interface is clean and at 0 K; the search lets the outer 3 to 4 Å of each crystal mix, which for a reactive metal can take up most or all of the contact, as that may be only 11 Å thick", "the search is short and can miss the lowest arrangement, and the barriers have no image lowering or band bending", "the k-mesh is shifted to leave out the zone's centre, so states at a band's very edge aren't sampled; a negative barrier means that the Fermi level lies in the band, and its size is rough", "VASP supplied the band edges' small steps from the k-mesh to the true extrema, and the spin–orbit shift", "the search could add or remove outer atoms, so the element that meets the contact needn't be the one that usually ends this face"], "electron_barrier_eV": 1.07, "hole_barrier_eV": 2.07, "hse06_band_gap_eV": 3.14, "interface_energy_J_per_m2": 1.27, "interface_energy_with_no_reservoir_J_per_m2": 1.76, "values_are": "means over the cells", "cells_without_a_result": 0, "barrier_standard_error_eV": 0.27, "barrier_standard_error_is": "from the 0.27 eV by which such a contact's cells usually scatter", "chemical_potentials_against_the_elements_eV": {"Si": -0.36, "C": -0.36, "Ti": -0.37, "Co": -0.19}, "cells": [{"contact_face": "(111)", "contact_strains_percent": [-0.6, -0.6], "area_angstrom2": 57.4, "formula": "C63Co46Si72Ti24", "electron_barrier_eV": 1.07, "hole_barrier_eV": 2.07, "interface_energy_J_per_m2": 1.27, "rough_electron_barrier_at_the_opposite_face_eV": 1.3, "k_mesh": [4, 4, 1], "largest_force_eV_per_angstrom": 0.128, "relaxation_settled": true, "thickest_mixed_layer_angstrom": 0.3, "contact_atoms": 70, "contact_atoms_over_3.6_angstrom_from_the_semiconductors": 45, "structure_from_the_learned_potential": {"lattice_angstrom": [[6.152, 5.327, 0.0], [-7.689, 2.664, 0.0], [2.978, -1.831, 39.592]], "species": ["Co", "Co", "Co", "Co", "Co", "Co", "Co", "Co", "Co", "Ti", "Ti", "Ti", "Co", "Ti", "Ti", "Ti", "Co", "Co", "Si", "Si", "Si", "Si", "Si", "Si", "Si", "C", "C", "C", "C", "C", "C", "C", "Si", "Si", "Si", "Si", "Si", "Si", "Si", "C", "C", "C", "C", "C", "C", "C", "Si", "Si", "Si", "Si", "Si", "Si", "Si", "C", "C", "C", "C", "C", "C", "C", "Si", "Si", "Si", "Si", "Si", "Si", "Si", "C", "C", "C", "C", "C", "C", "C", "Si", "Si", "Si", "Si", "Si", "Si", "Si", "C", "C", "C", "C", "C", "C", "C", "Si", "Si", "Si", "Si", "Si", "Si", "Si", "C", "C", "C", "C", "C", "C", "C", "Si", "Si", "Si", "Si", "Si", "Si", "Si", "C", "C", "C", "C", "C", "C", "C", "Si", "Si", "Si", "Si", "Si", "Si", "Si", "C", "C", "C", "C", "C", "C", "C", "Si", "Si", "Si", "Si", "Si", "Si", "Si", "C", "C", "C", "C", "C", "C", "C", "Si", "Si", "Si", "Si", "Si", "Si", "Si", "Co", "Co", "Co", "Co", "Co", "Co", "Co", "Si", "Si", "Ti", "Ti", "Ti", "Co", "Co", "Co", "Ti", "Ti", "Ti", "Co", "Co", "Co", "Co", "Co", "Co", "Co", "Co", "Co", "Ti", "Ti", "Ti", "Co", "Co", "Co", "Ti", "Ti", "Ti", "Co", "Co", "Co", "Co", "Co", "Co", "Co", "Co", "Co", "Ti", "Ti", "Ti", "Co", "Co", "Co", "Ti", "Ti", "Ti"], "cartesian_positions_angstrom": [[1.0, 6.23, -14.628], [0.283, 4.022, -14.645], [-1.269, 5.75, -14.636], [-3.588, 5.34, -14.398], [1.797, 2.219, -14.401], [-4.343, 3.115, -14.399], [-0.565, 1.802, -14.316], [4.923, 4.929, -14.302], [-2.803, 1.276, -14.309], [2.783, 4.22, -13.096], [-2.349, 3.476, -13.097], [-6.582, 2.974, -13.095], [0.001, 5.323, -12.752], [1.852, 6.694, -12.365], [-2.104, 6.25, -12.363], [0.253, 3.048, -12.361], [-4.611, 4.446, -12.298], [-1.535, 0.89, -11.991], [0.001, 5.332, -10.532], [3.095, 5.295, -10.406], [-1.578, 2.67, -10.405], [0.024, 0.037, -10.404], [-4.632, 2.856, -10.367], [1.711, 2.588, -10.364], [-3.229, 5.22, -10.364], [0.048, 3.529, -9.878], [1.538, 6.274, -9.88], [-1.585, 6.19, -9.879], [-1.536, 0.892, -9.784], [3.083, 3.585, -9.644], [-6.18, 3.546, -9.644], [-3.053, 3.534, -9.643], [0.017, 3.549, -7.934], [1.534, 6.236, -7.934], [-1.551, 6.207, -7.934], [-1.538, 0.891, -7.878], [-6.162, 3.552, -7.807], [3.08, 3.566, -7.807], [-3.068, 3.545, -7.806], [-0.011, 7.086, -7.273], [-1.516, 4.444, -7.273], [1.525, 4.462, -7.273], [-0.015, 1.793, -7.251], [-3.081, 1.758, -7.25], [4.633, 4.448, -7.25], [-4.614, 4.442, -7.214], [-0.007, 1.787, -5.352], [1.531, 4.45, -5.364], [-4.614, 4.442, -5.333], [4.625, 4.444, -5.351], [-3.079, 1.767, -5.351], [-1.526, 4.444, -5.363], [-0.004, 7.094, -5.363], [-6.158, 3.548, -4.726], [3.075, 3.562, -4.726], [-3.068, 3.55, -4.726], [-1.536, 6.213, -4.722], [-1.537, 0.89, -4.719], [0.003, 3.557, -4.722], [1.534, 6.218, -4.722], [-6.152, 3.552, -2.832], [3.076, 3.552, -2.832], [-3.076, 3.552, -2.832], [-1.538, 6.215, -2.832], [-1.538, 0.888, -2.832], [0.0, 3.552, -2.832], [1.538, 6.215, -2.832], [-4.614, 2.664, -2.209], [-3.076, 5.327, -2.209], [-1.538, 2.664, -2.209], [0.0, 5.327, -2.209], [0.0, 0.0, -2.209], [1.538, 2.664, -2.209], [3.076, 5.327, -2.209], [-4.614, 2.664, -0.315], [-3.076, 5.327, -0.315], [-1.538, 2.664, -0.315], [0.0, 5.327, -0.315], [0.0, 0.0, -0.315], [1.538, 2.664, -0.315], [3.076, 5.327, -0.315], [-6.152, 3.552, 0.315], [3.076, 3.552, 0.315], [-3.076, 3.552, 0.315], [-1.538, 6.215, 0.315], [-1.538, 0.888, 0.315], [0.0, 3.552, 0.315], [1.538, 6.215, 0.315], [-6.152, 3.552, 2.203], [3.076, 3.552, 2.203], [-3.076, 3.552, 2.203], [-1.538, 6.215, 2.203], [-1.538, 0.888, 2.203], [0.0, 3.552, 2.203], [1.538, 6.215, 2.203], [0.0, 1.776, 2.826], [1.538, 4.44, 2.826], [-4.614, 4.44, 2.826], [4.614, 4.44, 2.826], [-3.076, 1.776, 2.826], [-1.538, 4.44, 2.826], [0.0, 7.103, 2.826], [0.002, 1.777, 4.72], [1.536, 4.44, 4.718], [-4.614, 4.437, 4.719], [4.615, 4.439, 4.718], [-3.075, 1.772, 4.72], [-1.541, 4.44, 4.72], [0.0, 7.104, 4.717], [-6.151, 3.549, 5.358], [3.074, 3.551, 5.349], [-3.079, 3.544, 5.357], [-1.535, 6.218, 5.354], [-1.532, 0.886, 5.356], [-0.004, 3.556, 5.355], [1.535, 6.215, 5.357], [3.074, 3.549, 7.227], [-1.53, 6.217, 7.237], [-0.008, 3.561, 7.237], [1.534, 6.218, 7.241], [-1.525, 0.882, 7.239], [-6.156, 3.542, 7.244], [-3.082, 3.536, 7.242], [-3.068, 5.318, 7.837], [1.523, 2.661, 7.848], [3.079, 5.333, 7.85], [-1.535, 2.656, 7.871], [0.001, 5.338, 7.893], [-1.529, 7.982, 7.901], [-4.628, 2.654, 7.904], [-3.059, 5.311, 9.703], [1.508, 2.67, 9.719], [3.091, 5.333, 9.722], [-1.531, 2.654, 9.755], [-0.0, 5.361, 9.798], [-7.665, 2.65, 9.809], [-4.637, 2.641, 9.814], [3.077, 3.532, 10.248], [-3.086, 3.532, 10.33], [-1.513, 0.873, 10.38], [-0.023, 3.585, 10.383], [-1.581, 6.196, 10.458], [-6.15, 3.606, 10.465], [1.588, 6.176, 10.477], [3.066, 3.442, 12.053], [-3.16, 3.457, 12.153], [-0.093, 3.968, 12.219], [-1.443, 0.686, 12.238], [1.517, 1.333, 12.392], [1.889, 5.872, 12.433], [-1.792, 6.12, 12.43], [-2.771, 1.833, 13.586], [1.524, 3.571, 13.611], [-7.442, 2.641, 13.634], [-1.77, 4.061, 13.651], [-4.308, 4.62, 13.638], [3.919, 4.543, 13.658], [0.079, 5.722, 13.688], [-0.466, 2.197, 13.925], [-5.106, 2.447, 13.955], [-2.21, 5.762, 15.19], [2.239, 5.828, 15.312], [1.369, 1.639, 15.518], [2.997, 3.449, 15.623], [-1.664, 2.616, 15.727], [-0.102, 7.082, 15.753], [0.138, 4.218, 16.003], [5.023, 5.596, 16.065], [-3.824, 3.424, 16.104], [-1.078, 6.162, 17.635], [2.035, 2.637, 17.617], [-2.618, 1.715, 17.672], [-6.452, 3.033, 17.71], [2.797, 4.815, 17.514], [-1.839, 3.951, 17.656], [1.229, 6.595, 17.594], [-3.374, 5.726, 17.5], [-0.293, 2.169, 17.602], [0.459, 4.401, 18.946], [-4.192, 3.49, 18.982], [5.07, 5.276, 18.975], [0.972, 1.834, 19.51], [2.504, 6.033, 19.482], [-2.233, 5.311, 19.483], [-0.078, 7.04, 19.958], [3.012, 3.5, 19.91], [-1.612, 2.623, 19.941], [-0.085, 0.84, 21.293], [1.451, 5.276, 21.403], [-3.159, 4.385, 21.432], [0.686, 3.066, 21.464], [-3.918, 2.174, 21.256], [-2.385, 6.617, 21.392], [-5.458, 3.945, 21.382], [3.772, 5.725, 21.432], [-0.846, 4.826, 21.266], [-0.089, 7.059, 22.783], [2.988, 3.5, 22.692], [-1.628, 2.613, 22.807], [0.256, 4.531, 23.285], [-4.214, 3.294, 23.27], [5.216, 5.348, 23.283], [0.96, 1.743, 23.683], [2.471, 6.136, 23.678], [-2.164, 5.294, 23.677]]}, "structure_relaxed_in_r2scan": {"lattice_angstrom": [[6.152, 5.327, 0.0], [-7.689, 2.664, 0.0], [2.996, -1.856, 39.934]], "species": ["Co", "Co", "Co", "Co", "Co", "Co", "Co", "Co", "Co", "Ti", "Ti", "Ti", "Co", "Ti", "Ti", "Ti", "Co", "Co", "Si", "Si", "Si", "Si", "Si", "Si", "Si", "C", "C", "C", "C", "C", "C", "C", "Si", "Si", "Si", "Si", "Si", "Si", "Si", "C", "C", "C", "C", "C", "C", "C", "Si", "Si", "Si", "Si", "Si", "Si", "Si", "C", "C", "C", "C", "C", "C", "C", "Si", "Si", "Si", "Si", "Si", "Si", "Si", "C", "C", "C", "C", "C", "C", "C", "Si", "Si", "Si", "Si", "Si", "Si", "Si", "C", "C", "C", "C", "C", "C", "C", "Si", "Si", "Si", "Si", "Si", "Si", "Si", "C", "C", "C", "C", "C", "C", "C", "Si", "Si", "Si", "Si", "Si", "Si", "Si", "C", "C", "C", "C", "C", "C", "C", "Si", "Si", "Si", "Si", "Si", "Si", "Si", "C", "C", "C", "C", "C", "C", "C", "Si", "Si", "Si", "Si", "Si", "Si", "Si", "C", "C", "C", "C", "C", "C", "C", "Si", "Si", "Si", "Si", "Si", "Si", "Si", "Co", "Co", "Co", "Co", "Co", "Co", "Co", "Si", "Si", "Ti", "Ti", "Ti", "Co", "Co", "Co", "Ti", "Ti", "Ti", "Co", "Co", "Co", "Co", "Co", "Co", "Co", "Co", "Co", "Ti", "Ti", "Ti", "Co", "Co", "Co", "Ti", "Ti", "Ti", "Co", "Co", "Co", "Co", "Co", "Co", "Co", "Co", "Co", "Ti", "Ti", "Ti", "Co", "Co", "Co", "Ti", "Ti", "Ti"], "cartesian_positions_angstrom": [[1.032, 6.194, -14.682], [0.235, 4.006, -14.676], [-1.26, 5.795, -14.68], [-3.594, 5.331, -14.515], [1.809, 2.225, -14.508], [-4.357, 3.118, -14.501], [-0.528, 1.78, -14.43], [4.884, 4.916, -14.43], [-2.799, 1.323, -14.432], [2.793, 4.232, -13.147], [-2.353, 3.458, -13.142], [-6.598, 2.986, -13.142], [-0.0, 5.335, -12.763], [1.851, 6.668, -12.358], [-2.091, 6.271, -12.367], [0.223, 3.062, -12.35], [-4.603, 4.452, -12.36], [-1.545, 0.892, -12.126], [-0.001, 5.331, -10.54], [3.112, 5.292, -10.412], [-1.591, 2.651, -10.411], [0.015, 0.054, -10.414], [-4.635, 2.834, -10.369], [1.696, 2.6, -10.37], [-3.207, 5.227, -10.367], [0.036, 3.522, -9.874], [1.547, 6.265, -9.871], [-1.583, 6.204, -9.871], [-1.538, 0.889, -9.733], [3.088, 3.578, -9.648], [-6.176, 3.551, -9.648], [-3.06, 3.533, -9.646], [0.014, 3.545, -7.933], [1.538, 6.232, -7.933], [-1.552, 6.21, -7.932], [-1.538, 0.889, -7.856], [-6.164, 3.548, -7.81], [3.078, 3.565, -7.81], [-3.066, 3.544, -7.808], [-0.009, 7.084, -7.266], [-1.516, 4.444, -7.267], [1.525, 4.459, -7.267], [-0.011, 1.791, -7.234], [-3.082, 1.76, -7.234], [4.63, 4.444, -7.233], [-4.614, 4.441, -7.209], [-0.006, 1.786, -5.345], [1.528, 4.449, -5.363], [-4.614, 4.44, -5.332], [4.625, 4.441, -5.345], [-3.081, 1.766, -5.345], [-1.526, 4.443, -5.363], [-0.003, 7.091, -5.362], [-6.158, 3.546, -4.722], [3.073, 3.56, -4.722], [-3.068, 3.55, -4.722], [-1.536, 6.212, -4.718], [-1.538, 0.889, -4.715], [0.002, 3.557, -4.718], [1.533, 6.215, -4.718], [-6.152, 3.552, -2.832], [3.076, 3.552, -2.832], [-3.076, 3.552, -2.832], [-1.538, 6.215, -2.832], [-1.538, 0.888, -2.832], [0.0, 3.552, -2.832], [1.538, 6.215, -2.832], [-4.614, 2.664, -2.209], [-3.076, 5.327, -2.209], [-1.538, 2.664, -2.209], [0.0, 5.327, -2.209], [0.0, 0.0, -2.209], [1.538, 2.664, -2.209], [3.076, 5.327, -2.209], [-4.614, 2.664, -0.315], [-3.076, 5.327, -0.315], [-1.538, 2.664, -0.315], [0.0, 5.327, -0.315], [0.0, 0.0, -0.315], [1.538, 2.664, -0.315], [3.076, 5.327, -0.315], [-6.152, 3.552, 0.315], [3.076, 3.552, 0.315], [-3.076, 3.552, 0.315], [-1.538, 6.215, 0.315], [-1.538, 0.888, 0.315], [0.0, 3.552, 0.315], [1.538, 6.215, 0.315], [-6.152, 3.552, 2.203], [3.076, 3.552, 2.203], [-3.076, 3.552, 2.203], [-1.538, 6.215, 2.203], [-1.538, 0.888, 2.203], [0.0, 3.552, 2.203], [1.538, 6.215, 2.203], [0.0, 1.776, 2.826], [1.538, 4.44, 2.826], [-4.614, 4.44, 2.826], [4.614, 4.44, 2.826], [-3.076, 1.776, 2.826], [-1.538, 4.44, 2.826], [0.0, 7.103, 2.826], [0.003, 1.777, 4.722], [1.538, 4.444, 4.719], [-4.615, 4.436, 4.721], [4.616, 4.439, 4.719], [-3.074, 1.773, 4.721], [-1.54, 4.437, 4.723], [-0.002, 7.105, 4.717], [-6.151, 3.549, 5.354], [3.074, 3.551, 5.342], [-3.08, 3.544, 5.352], [-1.535, 6.216, 5.347], [-1.531, 0.886, 5.348], [0.001, 3.557, 5.348], [1.535, 6.22, 5.349], [3.075, 3.552, 7.225], [-1.528, 6.218, 7.234], [-0.006, 3.559, 7.235], [1.535, 6.223, 7.239], [-1.524, 0.884, 7.237], [-6.161, 3.545, 7.246], [-3.077, 3.541, 7.242], [-3.067, 5.324, 7.826], [1.526, 2.664, 7.84], [3.081, 5.334, 7.837], [-1.533, 2.656, 7.86], [0.004, 5.34, 7.878], [-1.532, 7.981, 7.895], [-4.628, 2.661, 7.89], [-3.061, 5.319, 9.697], [1.516, 2.676, 9.721], [3.089, 5.336, 9.717], [-1.533, 2.658, 9.753], [0.002, 5.362, 9.789], [-7.668, 2.661, 9.816], [-4.633, 2.65, 9.812], [3.081, 3.537, 10.248], [-3.082, 3.541, 10.317], [-1.52, 0.878, 10.381], [-0.023, 3.591, 10.372], [-1.577, 6.204, 10.447], [-6.15, 3.614, 10.463], [1.589, 6.18, 10.464], [3.104, 3.444, 12.064], [-3.134, 3.504, 12.147], [-0.096, 3.972, 12.213], [-1.481, 0.686, 12.244], [1.512, 1.351, 12.398], [1.885, 5.875, 12.42], [-1.76, 6.124, 12.41], [-2.787, 1.865, 13.583], [1.518, 3.558, 13.586], [-7.467, 2.653, 13.619], [-1.753, 4.06, 13.655], [-4.315, 4.582, 13.641], [3.919, 4.562, 13.688], [0.086, 5.708, 13.665], [-0.464, 2.2, 13.919], [-5.137, 2.433, 13.929], [-2.195, 5.779, 15.166], [2.21, 5.809, 15.271], [1.366, 1.632, 15.502], [2.992, 3.453, 15.656], [-1.643, 2.616, 15.767], [-0.108, 7.073, 15.745], [0.136, 4.218, 15.918], [5.008, 5.594, 15.982], [-3.832, 3.412, 16.023], [-1.122, 6.159, 17.64], [1.997, 2.609, 17.679], [-2.637, 1.708, 17.704], [-6.477, 3.039, 17.713], [2.742, 4.82, 17.604], [-1.874, 3.939, 17.703], [1.195, 6.578, 17.64], [-3.4, 5.729, 17.604], [-0.337, 2.179, 17.71], [0.43, 4.388, 18.99], [-4.166, 3.467, 19.026], [5.058, 5.261, 19.022], [0.975, 1.729, 19.607], [2.485, 6.114, 19.58], [-2.158, 5.29, 19.59], [-0.082, 7.037, 20.07], [2.998, 3.492, 20.005], [-1.602, 2.606, 20.101], [-0.071, 0.822, 21.496], [1.447, 5.258, 21.521], [-3.165, 4.364, 21.525], [0.691, 3.053, 21.537], [-3.919, 2.141, 21.485], [-2.384, 6.6, 21.53], [-5.454, 3.916, 21.54], [3.776, 5.702, 21.526], [-0.857, 4.819, 21.491], [-0.084, 7.029, 23.013], [3.001, 3.479, 22.899], [-1.608, 2.59, 22.992], [0.386, 4.419, 23.463], [-4.177, 3.403, 23.464], [5.113, 5.276, 23.464], [0.962, 1.721, 23.944], [2.501, 6.127, 23.934], [-2.143, 5.255, 23.938]]}}], "notes_on_the_results": {"notes": ["the search could add or remove atoms at the chemical potentials given, as if from a reservoir, and the interface energy includes what that gained; had the two crystals been their only source, with pure elements left over, the same cells would give 1.76 J/m², or less if those elements reacted in turn", "the learned potential has no spin; in r²SCAN the moments were started parallel, and some may have turned over; no other start was tried, though another order may lie lower, and the real crystal may be antiferromagnetic or nonmagnetic"]}, "run_times": ["structure search with the learned potential PET-MAD, 2 runs (205 to 234 atoms): 746 to 1,193 s each on 16 vCPUs (AMD EPYC).", "r²SCAN relaxation in our DFT code (205 atoms): 2,382 s on 16 vCPUs (Intel Xeon).", "r²SCAN single point in our DFT code (205 atoms): 4,979 s on 60 vCPUs (Intel Xeon).", "r²SCAN relaxation of the bulk contact, strained and unstrained, in our DFT code (6 atoms): 100 s on 4 vCPUs (AMD EPYC)."]}